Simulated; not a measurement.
{"formula": "GdBiF6", "space_group": "Amm2", "property": "band gap", "method": {"name": "HSE06, without phonons or spin–orbit coupling, but for the values that name the coupling", "program": "dft", "known_error": "In our tests on 56 compounds of Tl, Pb or Bi, HSE06 without spin–orbit coupling missed the measured gap by 0.5 eV on average, and was usually too wide."}, "notes": ["The least direct gap is taken within one spin.", "HSE06's band edges were sought on its k-mesh, at points where the ground state's bands lie at or near their edges, and where its own levels pointed to a narrower gap. So a place that symmetry doesn't fix is usually taken from those bands, and is only rough.", "That is with the moments along c, and is only an estimate, since a magnet's band edges may be other states in the two methods.", "Coordinates of k are in the reciprocal axes of the conventional cell.", "The remaining notes are on the crystal's structure and ground state.", "r²SCAN can choose the wrong magnetic order, or give one to a crystal that really has none."], "caution": "The crystal's structure or ground state is in some doubt; see the notes after the results.", "structure": {"cell": {"a": 7.125, "b": 3.736, "c": 7.821}, "sites": [["Gd", "2a", 0, 0, 0], ["Bi", "2b", 0.5, 0, 0.5054], ["F", "2a", 0, 0, 0.2988], ["F", "2b", 0.5, 0, 0.215], ["F", "4c", 0.1765, 0, 0.5939], ["F", "4c", 0.3157, 0, 0.9122]], "relaxed_in": "r²SCAN", "starting_structure": "a calculated one, made by putting other elements into a structure from the Materials Project or the Crystallography Open Database and relaxing it with the learned potential PET-OMat"}, "values": {"band_gap_eV": 6.37, "gap_type": "indirect", "valence_top_at": "near k = (0.49, 0.56, 0)", "conduction_bottom_at": "zone-boundary point k = (0, 0, 1)", "least_direct_gap_eV": 6.53, "least_direct_gap_at": "zone-boundary point k = (0.5, 0, 1)", "band_gap_with_spin_orbit_eV": 5.57}, "ground_state": {"method": "r²SCAN", "program": "dft", "energy_above_hull_meV_per_atom": 22, "band_gap_eV": 5.34, "band_gap_with_spin_orbit_eV": 4.54, "magnetic_order": "ferromagnetic", "kind_of_order_is_decided_in_this_method": false}, "notes_on_the_results": {"notes": ["Both edges belong to the majority spin.", "The gap with spin–orbit coupling is HSE06's, less the 0.80 eV that the coupling takes from the gap in r²SCAN on this structure.", "The remaining notes are on the crystal's structure and ground state.", "The magnetic order is undecided, since the lowest states are too close to rank with confidence."]}, "run_times": {"this_property": ["HSE06 single point with band energies (8 atoms, 75 k-points, bands at 8 k-points, spin-polarised): 27 s on 16 vCPUs (Intel Xeon)."]}}